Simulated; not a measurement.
{"formula": "Sc2Ru3Cu", "space_group": "R-3m", "property": "optical response and colour of a metal", "method": {"name": "r²SCAN", "program": "dft", "known_error": "In our tests on 21 metals, its reflectance near 633 nm missed the measured one by 4 percentage points in the median, but by 19 to 28 in copper, TiN and AuAl₂, and in an earlier test by 38 in VN."}, "notes": ["The spectrum is that of independent particles, without local fields or spin–orbit coupling. The free electrons' damping isn't calculated, but taken as 0.1 eV. The transitions between bands are smeared by 0.1 eV, and their lifetimes, which would smooth peaks and dips, are left out.", "A reflectance is a flat surface's at normal incidence, and the colour is that of its mirror reflection in daylight. They and ε are means over polarisations. The film is free-standing and has that mean ε, and the sunlight is AM1.5G. The sphere is far smaller than the wavelength, and a value for a range is a mean over photon energy.", "These are the figures of the magnetic order that is given, and can change much with that order. The plasma energy and colour can be far off if the moments are false.", "The lowest plasmon is taken as the first energy at which ε₁ rises through zero with an ε₂ under 2, or under 5 if that zero is sharp. The strongest peak of energy loss can lie far higher. Over 8 eV ε₁ often grazes zero, so the plasmon can be many eV wide, and another zero could have counted. Its energy hasn't been tested against measurement."], "caution": "The crystal's structure or ground state is in some doubt; see the notes after the results.", "values": {"unscreened_plasma_energy_of_free_electrons_eV": 4.1, "least_unscreened_plasma_energy_over_polarisations_eV": 3.4, "polarisation_of_plasmon_and_onset": "across c", "lowest_plasmon_eV": 9.91, "interband_onset_eV": null, "reflectance_percent": {"450 nm": 63, "550 nm": 65, "633 nm": 68, "650 nm": 68}, "permittivity_at_633_nm": {"ε1": -12, "ε2": 32}, "interband_ε2": {"0.5 eV": 70, "0.75 eV": 64, "1 eV": 53, "1.25 eV": 49, "1.5 eV": 48, "2 eV": 30, "3 eV": 17, "5 eV": 7.7}, "plasmonic_quality_−ε1/ε2_at_633_nm": 0.37, "colour_CIELAB": {"L*": 85, "a*": 2, "b*": 2, "C*": 3}, "sunlight_absorbed_by_an_opaque_piece_percent": 34, "daylight_through_a_10_nm_film_percent": 16, "width_of_hyperbolic_range_eV": 0.0, "absorption_of_a_small_sphere_in_water_um2_per_um3": {"400 to 700 nm": 11, "700 to 1350 nm": 3.0}, "mean_interband_ε2_from_800_to_2500_nm": 56}, "structure": {"cell": {"a": 5.128, "c": 12.475}, "sites": [["Sc", "6c", 0, 0, 0.3776], ["Ru", "9d", 0.5, 0, 0.5], ["Cu", "3a", 0, 0, 0]], "relaxed_in": "r²SCAN", "starting_structure": "a calculated one from the Alexandria database"}, "ground_state": {"method": "r²SCAN", "program": "dft", "energy_above_hull_meV_per_atom": 55, "magnetic_order": "ferromagnetic", "kind_of_order_is_decided_in_this_method": false}, "notes_on_the_results": {"notes": ["The free electrons' plasma energy is 4.10 eV (4.4 across c and 3.4 along c). The plasmon is given for light polarised across c, where the crystal conducts best. That polarisation's ε₁ first rises through zero at 0.89 eV, but with an ε₂ of 64 that is too damped to count as a plasmon. The lowest zero that is sharp, or has little loss, is the plasmon at 9.91 eV.", "For light polarised across c, the ε₂ of the transitions between bands is already over 1 at 0.3 eV, the lowest energy that is looked at, so no onset is given. A clear window, in which it stays under 1 just above the plasmon, is looked for only where the plasmon lies under 5 eV.", "At 633 nm, by axis, ε is −18 + 32i across c and −0.75 + 32i along c. Depending on the polarisation, it reflects 72% across c and 61% along c, a contrast of 11 points.", "The absorption of a small sphere of it in water has no strong, clear peak between 0.5 and 5 eV, but rises to 70 μm² per μm³ by 5 eV. The sphere's plasmon needs ε₁ near −3.5 and a small ε₂.", "From 1.20 eV to 1.92 eV, ε₁ is negative for one polarisation and positive for another, and that is the widest of several such stretches. But to count as hyperbolic it has to be larger in size than ε₂ in both, and no such range is 0.05 eV wide. Within that stretch it comes nearest at 1.58 eV, where ε is −12 + 52i across c and 8.8 + 38i along c.", "The remaining notes are on the crystal's structure and ground state.", "The magnetic order is undecided, since the lowest states are too close to rank with confidence. DFT often gives a metal weak moments that the real one lacks, so this one's may not be real.", "The ground state leaves out spin–orbit coupling, which is strong on Ru, and can change or remove the moments, and with them the order and any gap."]}, "run_times": {"this_property": ["r²SCAN single point with independent-particle optics (6 atoms, 1,024 k-points, 102 bands, k·p interpolation between the k-points, spin-polarised): 1.9 min on 4 vCPUs (AMD EPYC)."]}}